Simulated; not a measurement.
{"step": "SiFN(CH3)2* → N(CH3)2* + SiF*", "face": "C54-TiSi₂(111)", "about": "Part of a network of reactions for the thermal atomic layer deposition of TiSi2 on itself. The slab was cut from the crystal at rev-vdW-DF2's lattice (a = 4.805, b = 8.267, c = 8.541 Å), and is 6.9 Å thick, with its lowest 42% of atoms held and Si outermost. In rev-vdW-DF2 it had the lowest surface energy of 26 endings of 9 low-index faces that aren't polar, each in its smallest cell, at chemical potentials midway between those of the film's equilibria with its two neighbouring solids. In rev-vdW-DF2's tests of this slab with Cl, CO and an adatom, a finer k-mesh than the energies' moved an energy of adsorption by up to 0.01 eV (1.1%), a wider cell (where the site was the same) by 0.006 eV (0.5%), and more held layers by 0.04 eV (3.5%), where the percentages are of those energies' mean size. The film is taken to be this form of the crystal, though it may grow in another, or be amorphous.", "method": "Plane-wave PAW DFT in our DFT code. rev-vdW-DF2 made the structures and vibrations, from starts that learned potentials proposed, and r²SCAN+rVV10, optB88-vdW and RPBE are single points on those structures. optB88-vdW is close kin to rev-vdW-DF2, so their agreement shows little, and RPBE has no dispersion, so it binds large fragments too weakly. A star marks what is adsorbed. Each fragment is alone in its cell on a clean face, where a film that grows is crowded and rough. Energies are electronic, with no zero-point energy unless they say so. The slab is Ti24Si48, with its lowest 30 atoms held, in a cell of 1.36 nm² by 25 Å, with a dipole correction. Its k-mesh is 2×2 shifted for structures and 3×3 for energies, which are extrapolated from a Gaussian smearing of 0.2 eV. Each energy had a search for lower electronic states. rev-vdW-DF2's also tested for a magnet, and the other methods have spin only where it found one. Wavenumbers are with the slab held still, so by the reduced mass the stretch of a bond to one of its atoms is too low, by up to about half where that atom is much the lighter. Reactants and products are each at their lowest found, and apart, from runs that aren't among those timed here. Atoms count as bonded within 1.22 times the sum of their covalent radii plus 0.1 Å, and hollows of different stacking aren't told apart.", "search": "The learned potential PET-MAD began 18 scans and 40 guesses with the bonds half made, and refined the lowest, which it also tried at 24 other places. Another learned potential climbed from 32 copies of the lowest tops. DFT tried 2 of the lowest paths, and a lower one may exist. Moves between sites and conformers are taken to be faster than the step. One calculator jumped between all these structures, which is the likely cause of any warning on its trajectory's energy.", "known_errors": ["Against 15 barriers of small molecules on Ru, Rh, Ir and NiAl, derived from measurements (three are those of functionals that match molecular beams, one of them RPBE), the mean absolute error was 0.41 eV (46% of the mean size) in rev-vdW-DF2, 0.50 (55%) in r²SCAN+rVV10, 0.35 (39%) in optB88-vdW and 0.16 (18%) in RPBE. On average rev-vdW-DF2 put the 7 from the gas 0.56 eV (77%) too low, the 5 splittings on the surface 0.29 eV (31%) too low and the 3 recombinations 0.28 eV (22%) too high. In rev-vdW-DF2, 29 differences between them of over 0.2 eV (0.87 on average) were 58% off, and 86% had the right sign. So rev-vdW-DF2 missed our pass mark (0.2 eV and 25%, with differences under 50% off and 85% right in sign). RPBE met it. Trends between faces are barely tested. No measured case had a halogen, a precursor or a large ligand, or was on Mo or a silicide.", "A random 162 steps were searched again on PET-MAD alone, about three times as hard and from another seed. In rev-vdW-DF2 its top was over 0.1 eV lower (about 14% of a typical barrier) in 24, and that much higher in 11. Only 10 of the lower ones were converged saddles that lead to the products, and those were at most 0.5 eV lower.", "As a test of the program alone, VASP made r²SCAN+rVV10 single points on the same structures for 1099 steps of smaller fragments without spin. Its barriers differed from our DFT code's by a mean 0.004 eV (0.6% of their mean size), and by at most 0.03."], "outcome": "The top is a saddle that was converged on DFT's forces, with a negative curvature along its mode. DFT relaxations from its two sides gave the structures before and after it. Those could stop at 0.05 eV/Å, so either may be a shelf and no true minimum.", "top_above_the_reactants_eV": {"rev-vdW-DF2": 0.52, "r²SCAN+rVV10": 0.58, "optB88-vdW": 0.58, "RPBE": 0.53, "range": "0.06 eV, 11% of their mean size (0.06 eV without RPBE)"}, "reaction_energy_eV": {"rev-vdW-DF2": 0.16, "r²SCAN+rVV10": 0.19, "optB88-vdW": 0.25, "RPBE": 0.35, "range": "0.19 eV, 80% of their mean size (0.09 eV without RPBE)", "signs": "agree"}, "rates": {"about": "By transition-state theory, at kT/h over the highest in free energy of the top and the two sides, with no tunnelling, diffusion or count of equivalent paths. Where two fragments meet, a constant is per site, and is to be multiplied by both coverages. The adsorbate's atoms vibrate harmonically on a rigid slab, with imaginary modes and those under 50 cm⁻¹ raised to that, which understates the entropy of what is loosely bound.", "°C": [200, 300, 400], "forward": {"rev-vdW-DF2_zero_point_change_to_the_top_eV": -0.03, "rev-vdW-DF2_prefactor_over_the_top_at_300_°C_per_s": "3.9e+12", "log10_rate_constant_per_s": {"rev-vdW-DF2": [7.3, 8.2, 8.9], "r²SCAN+rVV10": [6.7, 7.7, 8.5], "optB88-vdW": [6.7, 7.8, 8.5], "RPBE": [7.2, 8.2, 8.9], "range": [0.6, 0.5, 0.4], "range_without_RPBE": [0.6, 0.5, 0.4]}}, "backward": {"rev-vdW-DF2_zero_point_change_to_the_top_eV": -0.02, "rev-vdW-DF2_prefactor_over_the_top_at_300_°C_per_s": "6.9e+12", "log10_rate_constant_per_s": {"rev-vdW-DF2": [9.1, 9.8, 10.3], "r²SCAN+rVV10": [8.9, 9.6, 10.1], "optB88-vdW": [9.5, 10.1, 10.6], "RPBE": [11.1, 11.4, 11.6], "range": [2.2, 1.8, 1.5], "range_without_RPBE": [0.6, 0.5, 0.5]}}}, "in_rev-vdW-DF2": {"apart": {"SiFN(CH3)2*": "N to 1 Si; Si to 2 Si and 1 Ti", "N(CH3)2*": "N to 1 Si and 1 Ti", "SiF*": "Si to 3 Si and 2 Ti"}, "along_the_path": {"before": {"eV_against_the_top_on_the_structures_mesh": 0.0, "parting_N5–Si10_Å": 2.03, "bonded": "N to 1 Si; Si to 3 Si and 2 Ti"}, "top": {"eV_against_the_top_on_the_structures_mesh": 0.0, "parting_N5–Si10_Å": 2.14, "bonded": "N to 1 Si; Si to 3 Si and 2 Ti"}, "after": {"eV_against_the_top_on_the_structures_mesh": -0.62, "parting_N5–Si10_Å": 3.35, "bonded": "N to 1 Si; Si to 3 Si and 2 Ti"}}, "at_the_top": {"bonds_to_the_slab_Å": {"N5–Si(s)": [1.86], "Si10–Si(s)": [2.38, 2.55, 2.81], "Si10–Ti(s)": [2.56, 2.83]}, "own_bonds_Å": {"C1–N5": 1.47, "N5–C6": 1.47, "N5–Si10": 2.14, "Si10–F11": 1.63}, "bader_charge_e": -0.75, "bader_charges_e": {"C1": 0.3, "N5": -1.42, "C6": 0.3, "Si10": 0.83, "F11": -0.87}, "work_function_eV": {"clean": 4.68, "with_it": 4.18}, "d_band_centre_of_the_bonded_atoms_when_clean_eV": 1.08, "largest_move_of_a_slab_atom_Å": 0.72, "wavenumbers_cm-1": "51i 78 98 108 148 168 200 217 227 255 273 300 388 505 782 881 1018 1069 1116 1129 1209 1380 1405 1421 1432 1438 1450 2911 2917 2979 2984 2996 3011", "structure_Å": "C1 0.00 0.00 2.75; H2 0.45 -0.93 3.14; H3 -0.27 0.66 3.59; H4 0.74 0.52 2.11; N5 -1.20 -0.31 1.95; C6 -2.24 -0.95 2.78; H7 -1.86 -1.90 3.21; H8 -3.12 -1.17 2.17; H9 -2.52 -0.28 3.60; Si10 -1.73 1.34 0.70; F11 -2.25 2.19 2.00; Si(s) -1.00 -0.86 0.18; Ti(s) -2.69 2.15 -1.83; Ti(s) 0.21 1.32 -0.97; Si(s) -0.87 3.66 -0.62; Si(s) -3.43 -0.06 -0.58"}}, "notes_on_the_results": {"doubts": ["The minimum just after the top lies 0.27 eV below the products apart, so the way back from there is that much higher."]}, "run_times": ["a search for a fragment's poses with the learned potential PET-MAD (83 atoms): 853 s on 16 vCPUs (AMD EPYC).", "a search for a step's saddles with the learned potential PET-MAD (83 atoms): 892 s on 16 vCPUs (AMD EPYC).", "rev-vdW-DF2 search for a saddle and its ends in our DFT code, with the learned potential PET-MAD choosing the steps (83 atoms): 467 s on 16 vCPUs (AMD EPYC).", "rev-vdW-DF2 relaxation of a slab in our DFT code (72 atoms): 25 s on 16 vCPUs (AMD EPYC).", "rev-vdW-DF2 single point on a slab in our DFT code, with a search for lower electronic states, 3 runs (72 to 83 atoms): 14 to 272 s each on 16 vCPUs (AMD EPYC).", "r²SCAN+rVV10 single point on a slab in our DFT code, with a search for lower electronic states, 2 runs (72 to 83 atoms): 85 to 215 s each on 16 vCPUs (AMD EPYC, Intel Xeon).", "optB88-vdW single point on a slab in our DFT code, with a search for lower electronic states, 2 runs (72 to 83 atoms): 27 to 45 s each on 16 vCPUs (AMD EPYC).", "RPBE single point on a slab in our DFT code, with a search for lower electronic states, 2 runs (72 to 83 atoms): 19 to 33 s each on 16 vCPUs (AMD EPYC).", "searches for saddles and their ends with a learned potential, and not DFT (83 atoms): 27 s on one shared H100.", "rev-vdW-DF2 force constants of an adsorbate by finite differences in our DFT code, 2 runs (83 atoms): 340 to 1,267 s each on 16 vCPUs (AMD EPYC, Intel Xeon)."]}